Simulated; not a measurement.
{"formula": "Lu2SiO5", "space_group": "C2/c", "property": "point defect", "of": {"defect": "C on O's site", "site": ["O", "8f", 0.1203, 0.2108, 0.325]}, "method": {"name": "r²SCAN supercell at one k-point, searched from several starting structures in PBEsol, corrected for its size, and set against HSE06's band edges", "program": "VASP 6.6.1, with our DFT code for the band edges and the permittivity, and pydefect 0.10.1 for the correction", "known_error": "Twenty-four acceptors' levels were 0.26 eV from measured ones on average, and mostly too deep; formation energies were 0.5 eV off for Schottky and Frenkel pairs, nearly all in halides, and a like calculation of neutral oxygen vacancies was 0.8 eV off."}, "notes": ["The remaining notes are on the crystal's structure and ground state.", "The gap in r²SCAN is typically 20 to 30% too narrow, by our tests."], "caution": "Some of these results are doubtful; see the notes after them.", "structure": {"cell": {"a": 14.256, "b": 6.641, "c": 10.225, "beta": 122.16}, "sites": [["Lu", "8f", 0.0371, 0.2438, 0.4675], ["Lu", "8f", 0.1408, 0.1225, 0.8371], ["Si", "8f", 0.1823, 0.4076, 0.3067], ["O", "8f", 0.0177, 0.0969, 0.8976], ["O", "8f", 0.0889, 0.4918, 0.1367], ["O", "8f", 0.1203, 0.2108, 0.325], ["O", "8f", 0.2018, 0.1502, 0.6769], ["O", "8f", 0.202, 0.4281, 0.9367]], "relaxed_in": "r²SCAN", "starting_structure": "a measured one from the Crystallography Open Database"}, "values": {"stable_charges": null, "transition_levels": null, "formation_energy_with_fermi_level_at_valence_band_top_eV": null, "formation_energy_with_fermi_level_in_mid_gap_eV": null}, "ground_state": {"method": "r²SCAN", "program": "our DFT code", "energy_above_hull_meV_per_atom": 0, "magnetic_order": "none"}, "notes_on_the_results": {"notes": ["Charges from +4 to −2 were calculated, in a supercell of 96 atoms whose images lie 10.2 Å apart. There, at one mean-value k-point, away from Γ, VASP relaxed 24 defect structures with PBEsol, and then, with r²SCAN, the best at each charge that the defect held. A relaxation stops, often at its first step in the second functional, once it is predicted to gain under 4 meV more in the first or 8 meV in the second, and that gain is counted. One that runs out of steps may have up to 50 meV left. The size correction (after Kumagai and Oba) uses a static permittivity of 9.4 to 12.2 by axis. Of three sites it is on the one that is lowest at a charge of −2, by 0.18 and 1.20 eV in PBEsol. Its other charges were started only there, and on another site its levels may differ. Of the five sites that O has, only three were calculated.", "The band edges are HSE06's, by our DFT code, 6.3 eV apart. Aligned by the mean electrostatic potential, HSE06's valence-band top lies 0.91 eV below r²SCAN's, and its conduction-band bottom 0.32 eV above r²SCAN's, whose gap is 5.02 eV with the supercell's settings. Unless it is said below, a deep level stays put while those edges move, so its depth changes by that edge's shift.", "The defect's levels aren't settled, since r²SCAN puts Lu's 4f levels so high that they make much of the valence-band top, and would take a hole that belongs elsewhere.", "What follows is what came out all the same, and none of it is settled. As the Fermi level rises through the gap, the defect's charge goes from +4 to +1, then 0, then −1, then −2. (+4/+1) lies 2.41 eV above the valence-band top and 3.84 eV below the conduction-band bottom. It takes more than one electron at once (negative U), and there the charge +3 lies 0.36 eV higher and +2 lies 0.27 eV higher. (+1/0) lies 2.48 eV above the valence-band top and 3.78 eV below the conduction-band bottom. (0/−1) lies 3.36 eV above the valence-band top and 2.90 eV below the conduction-band bottom. (−1/−2) lies 4.26 eV above the valence-band top and 1.99 eV below the conduction-band bottom.", "At a charge of −2, it has 1 Si at 1.71 Å and 3 Lu at 2.16 to 2.35 Å, where O had 1 Si at 1.64 Å and 2 Lu at 2.23 to 2.33 Å. At a charge of −1, with one unpaired electron and 61% of the atoms' spin on one C, it has 1 Si at 1.76 Å and 3 Lu at 2.23 to 2.51 Å, where O had 1 Si at 1.64 Å and 3 Lu at 2.23 to 2.62 Å. At a charge of 0, with two unpaired electrons and 65% of the atoms' spin on one C, it has 1 Si at 1.80 Å and 2 Lu at 2.34 to 2.42 Å, where O had 1 Si at 1.64 Å and 2 Lu at 2.23 to 2.33 Å. At a charge of +1, with one unpaired electron and 62% of the atoms' spin on one C, it has 1 O at 1.48 Å, 1 Si at 1.84 Å and 1 Lu at 2.31 Å, where O had 1 Si at 1.64 Å and 2 Lu at 2.23 to 2.33 Å (of which 1 Lu is now 2.54 Å away), and lies 0.6 Å off the site, and 2 O atoms have moved 0.8 to 1.1 Å off their sites. At a charge of +4, it has 2 O at 1.31 Å and 1 Lu at 2.39 Å, where O had 1 Si at 1.64 Å and 2 Lu at 2.23 to 2.33 Å (of which 1 Lu is now 3.05 Å away and 1 Si is now 4.56 Å away), and lies 2.1 Å off the site, and one Lu atom has moved 1.1 Å off its site.", "At a charge of +2 it can rearrange, but the best such structure that was found misses being stable by 0.27 eV where it comes nearest: it has 1 O at 1.29 Å, where O had 1 Si at 1.64 Å and 2 Lu at 2.23 to 2.33 Å (of which 2 Lu are now 2.74 Å away and 1 Si is now 1.86 Å away), and lies 0.5 Å off the site, and one Si atom has moved 1.1 Å off its site.", "Formation energy, not settled: 4.48 eV with the Fermi level in mid-gap (−5.23 eV at the valence-band top and −0.41 eV at the conduction-band bottom), under the conditions of growth that favour the defect most, with chemical potentials, counted from the elements at 0 K, of 0.00 eV for C and −4.53 eV for O, in equilibrium with elemental C, solid Lu₂O₃ from the Materials Project and solid SiC from the Materials Project. Where the energy is below zero, the defect would form until it had moved the Fermi level.", "At a charge of −1 the defect can capture a hole from the valence-band top, which frees 3.36 eV. Its luminescence isn't settled, since its levels aren't, so these numbers are only for information. The atoms then move, by 3.2 amu^½ Å in mass-weighted distance, and give 1.01 eV to phonons, so the emission peaks at 2.35 eV. Of that relaxation, 0.37 eV is the correction for the cell's size, mostly for the ions' polarisation beyond it. The motion and its forces are only those within the cell. By the forces that set off that motion, the phonons' mean energy is 62 meV, and so the Huang–Rhys factor is 16. That makes the band 0.59 eV wide at half its height in the cold, and 0.65 eV at 300 K. The two states' parabolas cross 1.4 eV up, which is the classical barrier to capture without light. Any error in HSE06's gap passes into these energies.", "No charge more positive than +4 was calculated, though it may reach one, so a level may be missing, and the formation energy too high. Each charge's spin was chosen at a k-point that splits degenerate levels, and in PBEsol unless another came close there, so a higher one may be the true one. At a charge of +4 it has moved so far that it is really an interstitial beside a vacancy. Only the nearest neighbours are listed, so longer bonds may be left out.", "The remaining notes are on the crystal's structure and ground state.", "An estimate puts this formula's other structure higher. It rests on a stored DFT result in our DFT code's r²SCAN."]}, "run_times": {"this_property": ["Our DFT code, r²SCAN single point (32 atoms, 30 k-points): 24 s on 4 vCPUs (AMD EPYC).", "Our DFT code, HSE06 single point (32 atoms, 16 k-points): 1.9 min on 16 vCPUs (AMD EPYC).", "Our DFT code, r²SCAN single point with band energies (32 atoms, 60 k-points, bands at 4 k-points): 16 s on 16 vCPUs (AMD EPYC).", "Our DFT code, r²SCAN DFPT Γ-point phonons, permittivity and Born charges with their ground state (32 atoms, 30 k-points, further k-points of its own for the field's response): 1.9 min on 16 vCPUs (AMD EPYC).", "pydefect, finite-size charge corrections, 27 runs: 2 to 3 s each on 4 vCPUs, summing to 70 s.", "Its runs, timed or not, include those on the perfect crystal, and any on an element, but not those behind its hull of competing phases."]}}